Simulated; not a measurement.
{"material": "amorphous SiO₂/largely crystalline HfO₂ with an oxide layer of 75% Mg and 25% V", "family": "dipole layers between amorphous silica and largely crystalline hafnia", "design": {"dopant": "V", "codopant": "Mg", "share": 75}, "added_cations_1e14_per_cm2": {"Mg": 5.44, "V": 1.81}, "method": "Learned potentials made this structure. NEP89 quenched the two films, and PET-MAD relaxed them, and then, with every mass set to 25 u, melted the middle of the stack at 5000 K, held it at 3200 K for 4.5 ps, cooled it to 1400 K in 9 ps and then to 100 K, and relaxed it. r²SCAN at 500 eV (PAW, Γ point, dipole correction) then relaxed it for up to 12 steps, towards 0.12 eV/Å. Atoms tagged 0 stayed where the potentials put them, and those tagged 2 moved as one body. The undoped stacks' and crystalline oxides' values were calculated beforehand in the DFT code, with the same PAW files. A threshold shift is the vacuum step of a blank, which is the same stack with a layer of HfO₂, less this stack's.", "check_against_measurements": "This method missed its check: for six elements, differences between mean shifts were 0.32 V off, where 0.25 was allowed and predicting no change gives 0.44. That supports a large change's direction, and not its size. The other quantities are unchecked. No measured shift was compared for V.", "limits": "There is no silicon channel, gate metal or fixed charge, and the layer was put at the interface by hand. The potentials have no explicit long-range electrostatics. PET-MAD's energies favour large dipoles more than r²SCAN's do, so it probably exaggerates differences between layers. The slab's free faces can set its gap. The melt's height is fixed by an assumed volume for each oxide, which the added thickness mostly repeats.", "note": "This is one small glass. Its step scatters from glass to glass by 0.6 to 1.2 V, depending on the layer, so only the mean of many is a prediction. A state's shares are as the DFT code divides it among the atoms, and another division would give other shares.", "zero_of_the_shifts": "The blank only adds HfO₂ to HfO₂, which should shift nothing, yet its vacuum step lies 0.26 ± 0.05 V from that of the stack with no layer, for an unknown cause. So the zero of these shifts is unsure by about that much, and those from the blank were mostly more negative than the measured ones.", "threshold_shift_of_all_cells_V": {"mean": -0.298, "standard_error": 0.081, "cells": 127, "mean_from_the_stack_with_no_layer": -0.029}, "r2SCAN": {"vacuum_step_hafnia_less_silica_eV": -1.752, "slab_gap_eV": 2.182, "highest_filled_state_shares": {"Si": 0.04, "O": 0.94, "Hf": 0.0, "Mg": 0.01, "V": 0.0}, "lowest_empty_state_shares": {"Si": 0.0, "O": 0.28, "Hf": 0.05, "Mg": 0.0, "V": 0.67}, "threshold_shift_V": -0.27, "largest_force_left_eV_per_angstrom": 0.089, "dopants": {"Mg": {"effective_coordination_number": 4.01, "oxygen_bond_angstrom": 1.997, "share_of_its_oxygens_on_Si": 0.57, "share_of_its_oxygens_on_Hf": 0.38}, "V": {"effective_coordination_number": 3.91, "oxygen_bond_angstrom": 1.712, "share_of_its_oxygens_on_Si": 0.0, "share_of_its_oxygens_on_Hf": 0.62}}, "Si_O_Si_bridges": 43, "oxygens_on_one_Si": 10, "O_O_bonds": 0}, "structure_from_the_learned_potentials": {"cell_angstrom": [10.5, 10.5, 29.0], "elements": "Si O Si O Si O Si Si O O O Si O Si O O O Si O O O O Si O Si O O O O Si O O O O O O Si Si Si Si Si O O O O O Si O O O O O O O O O Si O O O Si Si O O O Si O Si O O Si Si O O Hf Hf O O Hf O Hf O O O O Hf Hf O Hf O Hf O O Hf O O O O O Hf O Hf O O O O Hf O O O O Hf O O Hf O O Hf Hf O O Hf O Hf Hf O Hf O O O Hf O O O Hf O O O O O O Hf Hf O Mg Mg O O O O Mg Mg O V Mg O O O Mg V O O O", "tags": "0101000011111101111111011001100100101110100001111000001000010100110100101212211221211221122211122111212111112212111122111222121212212212221212221111111111111111111", "positions_angstrom": [[3.743, 9.258, 7.483], [4.78, 3.769, 11.2], [0.996, 9.025, 6.642], [3.62, 1.492, 10.987], [5.669, 6.847, 7.649], [3.729, 0.395, 7.696], [1.188, 6.043, 6.322], [9.689, 3.949, 6.091], [7.34, 6.483, 13.647], [9.903, 9.65, 12.344], [7.473, 3.902, 12.599], [8.699, 1.472, 9.528], [0.841, 8.055, 10.618], [1.514, 3.836, 10.912], [6.398, 7.084, 9.074], [8.495, 8.63, 14.724], [2.094, 0.382, 12.958], [6.811, 5.386, 12.558], [0.35, 4.702, 10.17], [8.692, 0.34, 10.629], [1.465, 6.741, 16.441], [10.128, 4.026, 12.599], [3.985, 4.706, 6.443], [9.13, 1.745, 12.829], [2.152, 0.951, 11.502], [5.349, 4.508, 5.518], [6.988, 3.467, 7.351], [8.761, 2.87, 10.427], [3.802, 0.521, 15.529], [10.188, 5.199, 8.756], [9.614, 4.097, 7.718], [7.305, 10.364, 12.928], [8.946, 6.193, 9.041], [3.477, 3.138, 6.682], [2.428, 4.64, 12.151], [4.702, 2.614, 8.764], [4.039, 4.231, 12.572], [8.782, 7.28, 14.008], [3.973, 2.824, 10.153], [4.295, 1.884, 7.379], [8.858, 3.185, 12.048], [2.595, 9.152, 6.334], [4.532, 5.652, 7.694], [8.241, 4.316, 5.385], [0.747, 9.041, 8.252], [2.629, 3.647, 9.75], [9.931, 8.309, 11.433], [9.755, 6.309, 14.808], [8.557, 8.146, 10.547], [8.18, 1.117, 6.347], [0.695, 7.567, 5.975], [9.844, 1.242, 8.356], [0.072, 10.287, 6.153], [0.232, 5.026, 5.504], [1.758, 10.414, 10.303], [2.716, 5.594, 5.918], [6.854, 4.629, 6.2], [5.634, 1.477, 6.567], [7.288, 1.22, 8.758], [8.938, 3.649, 15.225], [9.772, 1.103, 6.705], [8.659, 0.235, 12.248], [5.046, 8.304, 7.146], [3.22, 8.6, 8.876], [7.191, 5.932, 11.106], [7.766, 6.866, 9.921], [6.85, 6.189, 6.71], [1.707, 9.004, 9.549], [0.929, 5.877, 7.933], [10.278, 2.436, 5.907], [4.403, 9.573, 16.0], [7.044, 1.832, 7.262], [4.324, 8.265, 19.927], [3.073, 3.01, 21.602], [4.703, 2.421, 15.471], [1.824, 6.502, 23.188], [5.927, 4.756, 23.612], [6.064, 3.926, 15.773], [3.159, 10.05, 19.363], [0.677, 4.753, 23.615], [1.824, 3.004, 23.188], [4.155, 1.274, 19.943], [8.322, 3.003, 21.603], [7.172, 8.544, 19.013], [8.891, 1.683, 17.554], [9.736, 8.252, 22.084], [7.074, 3.004, 23.189], [9.382, 4.78, 19.906], [3.189, 2.892, 19.189], [0.68, 8.253, 23.609], [4.486, 8.256, 22.084], [5.601, 10.006, 21.799], [1.082, 6.218, 19.022], [5.469, 4.92, 17.505], [4.015, 3.139, 13.746], [0.679, 1.254, 23.611], [8.321, 6.507, 21.602], [7.093, 1.104, 19.544], [1.822, 8.527, 19.156], [5.646, 7.93, 17.886], [3.12, 4.758, 23.56], [8.274, 6.704, 19.439], [0.35, 6.501, 21.799], [4.353, 2.989, 17.469], [2.007, 1.069, 18.498], [1.179, 9.569, 16.509], [8.428, 10.067, 19.493], [9.518, 8.247, 20.014], [0.352, 3.004, 21.798], [3.07, 10.004, 21.601], [6.013, 9.336, 16.27], [9.737, 4.752, 22.085], [9.691, 1.233, 19.972], [3.99, 4.716, 19.799], [7.68, 2.715, 16.276], [6.141, 6.565, 16.454], [8.371, 1.258, 23.56], [1.823, 10.003, 23.186], [0.34, 0.789, 17.312], [4.048, 9.425, 17.637], [6.439, 6.119, 18.933], [9.737, 1.255, 22.085], [5.928, 1.254, 23.614], [7.072, 6.505, 23.187], [8.26, 2.612, 19.421], [3.121, 8.254, 23.559], [3.013, 6.666, 19.524], [3.121, 1.256, 23.554], [4.071, 6.542, 17.897], [8.368, 4.756, 23.557], [4.486, 4.756, 22.085], [10.118, 3.984, 17.531], [8.372, 8.255, 23.56], [8.321, 10.006, 21.603], [0.44, 8.073, 17.726], [5.6, 3.005, 21.8], [3.071, 6.505, 21.602], [5.929, 8.257, 23.611], [9.289, 6.717, 17.722], [0.348, 10.003, 21.799], [0.676, 1.467, 15.515], [4.489, 1.254, 22.083], [7.075, 10.005, 23.189], [5.6, 6.506, 21.797], [1.885, 0.015, 14.8], [0.409, 5.58, 13.411], [3.815, 5.269, 15.611], [1.245, 3.418, 19.654], [2.152, 4.322, 17.588], [9.663, 9.706, 17.924], [7.158, 9.996, 14.789], [5.029, 6.701, 14.823], [9.784, 7.136, 12.585], [2.191, 5.231, 16.128], [0.015, 2.856, 14.329], [3.958, 8.374, 15.048], [1.178, 2.307, 11.375], [7.201, 3.735, 18.047], [9.333, 5.306, 16.298], [0.412, 4.599, 18.841], [6.453, 1.395, 15.383], [1.275, 4.474, 14.878], [5.159, 5.437, 13.0]]}, "structure_after_r2SCAN": {"cell_angstrom": [10.5, 10.5, 29.0], "elements": "Si O Si O Si O Si Si O O O Si O Si O O O Si O O O O Si O Si O O O O Si O O O O O O Si Si Si Si Si O O O O O Si O O O O O O O O O Si O O O Si Si O O O Si O Si O O Si Si O O Hf Hf O O Hf O Hf O O O O Hf Hf O Hf O Hf O O Hf O O O O O Hf O Hf O O O O Hf O O O O Hf O O Hf O O Hf Hf O O Hf O Hf Hf O Hf O O O Hf O O O Hf O O O O O O Hf Hf O Mg Mg O O O O Mg Mg O V Mg O O O Mg V O O O", "tags": "0101000011111101111111011001100100101110100001111000001000010100110100101212211221211221122211122111212111112212111122111222121212212212221212221111111111111111111", "positions_angstrom": [[3.743, 9.258, 7.483], [4.761, 3.65, 11.181], [0.996, 9.025, 6.642], [3.656, 1.342, 10.922], [5.669, 6.847, 7.649], [3.729, 0.395, 7.696], [1.188, 6.043, 6.322], [9.689, 3.949, 6.091], [7.448, 6.289, 13.563], [9.994, 9.506, 12.288], [7.532, 3.73, 12.572], [8.705, 1.384, 9.519], [0.868, 7.915, 10.556], [1.45, 3.709, 10.963], [6.398, 7.084, 9.074], [8.68, 8.377, 14.671], [2.224, 0.173, 12.926], [6.856, 5.2, 12.507], [0.347, 4.628, 10.155], [8.712, 0.192, 10.558], [1.594, 6.302, 16.361], [10.228, 3.832, 12.514], [3.985, 4.706, 6.443], [9.161, 1.546, 12.773], [2.211, 0.81, 11.495], [5.349, 4.508, 5.518], [6.988, 3.467, 7.351], [8.799, 2.75, 10.428], [3.897, 0.075, 15.443], [10.188, 5.199, 8.756], [9.614, 4.097, 7.718], [7.374, 10.094, 12.837], [8.946, 6.193, 9.041], [3.477, 3.138, 6.682], [2.436, 4.499, 12.203], [4.702, 2.614, 8.764], [4.056, 4.027, 12.586], [8.913, 7.012, 13.959], [3.94, 2.721, 10.141], [4.295, 1.884, 7.379], [8.911, 3.013, 12.04], [2.595, 9.152, 6.334], [4.532, 5.652, 7.694], [8.241, 4.316, 5.385], [0.747, 9.041, 8.252], [2.565, 3.506, 9.791], [9.992, 8.133, 11.43], [9.829, 5.974, 14.745], [8.542, 7.997, 10.669], [8.18, 1.117, 6.347], [0.695, 7.567, 5.975], [9.844, 1.242, 8.356], [0.072, 10.287, 6.153], [0.232, 5.026, 5.504], [1.713, 10.326, 10.307], [2.716, 5.594, 5.918], [6.854, 4.629, 6.2], [5.634, 1.477, 6.567], [7.288, 1.22, 8.758], [9.031, 3.206, 15.075], [9.772, 1.103, 6.705], [8.712, 0.037, 12.17], [5.046, 8.304, 7.146], [3.22, 8.6, 8.876], [7.146, 5.753, 11.036], [7.739, 6.782, 9.939], [6.85, 6.189, 6.71], [1.705, 8.932, 9.538], [0.929, 5.877, 7.933], [10.278, 2.436, 5.907], [4.46, 9.106, 15.889], [7.044, 1.832, 7.262], [4.47, 7.716, 19.783], [3.233, 2.44, 21.452], [4.803, 1.97, 15.325], [1.984, 5.932, 23.038], [6.087, 4.186, 23.462], [6.163, 3.447, 15.654], [3.284, 9.526, 19.237], [0.838, 4.182, 23.465], [1.985, 2.434, 23.038], [4.307, 0.728, 19.799], [8.482, 2.433, 21.452], [7.316, 7.995, 18.879], [9.014, 1.204, 17.394], [9.896, 7.682, 21.934], [7.234, 2.434, 23.039], [9.517, 4.216, 19.762], [3.322, 2.343, 19.052], [0.84, 7.682, 23.458], [4.647, 7.686, 21.934], [5.762, 9.436, 21.649], [1.196, 5.684, 18.931], [5.594, 4.405, 17.408], [4.069, 2.833, 13.656], [0.84, 0.684, 23.461], [8.481, 5.937, 21.452], [7.24, 0.562, 19.404], [1.971, 7.986, 19.036], [5.766, 7.418, 17.764], [3.281, 4.187, 23.41], [8.413, 6.147, 19.301], [0.51, 5.93, 21.649], [4.455, 2.483, 17.313], [2.148, 0.534, 18.375], [1.288, 9.092, 16.409], [8.547, 9.516, 19.362], [9.688, 7.687, 19.85], [0.512, 2.434, 21.648], [3.231, 9.433, 21.45], [6.071, 8.807, 16.083], [9.897, 4.182, 21.935], [9.835, 0.674, 19.809], [4.162, 4.162, 19.647], [7.792, 2.245, 16.129], [6.244, 6.063, 16.335], [8.532, 0.688, 23.41], [1.983, 9.432, 23.035], [0.455, 0.293, 17.198], [4.173, 8.919, 17.526], [6.573, 5.603, 18.795], [9.897, 0.685, 21.934], [6.089, 0.684, 23.464], [7.233, 5.935, 23.037], [8.406, 2.068, 19.262], [3.282, 7.684, 23.409], [3.141, 6.134, 19.384], [3.281, 0.686, 23.403], [4.193, 6.027, 17.766], [8.528, 4.185, 23.407], [4.647, 4.185, 21.935], [10.246, 3.499, 17.37], [8.532, 7.685, 23.41], [8.481, 9.436, 21.453], [0.536, 7.576, 17.649], [5.761, 2.435, 21.65], [3.232, 5.935, 21.452], [6.09, 7.687, 23.461], [9.418, 6.188, 17.597], [0.508, 9.433, 21.648], [0.774, 1.037, 15.429], [4.649, 0.684, 21.933], [7.235, 9.434, 23.039], [5.76, 5.936, 21.647], [1.976, -0.414, 14.707], [0.574, 5.32, 13.389], [3.892, 4.845, 15.471], [1.364, 2.848, 19.487], [2.291, 3.848, 17.483], [9.769, 9.204, 17.796], [7.215, 9.599, 14.664], [5.066, 6.335, 14.77], [9.943, 6.946, 12.569], [2.298, 4.785, 16.04], [0.158, 2.454, 14.21], [3.938, 7.951, 14.923], [1.229, 2.157, 11.456], [7.321, 3.211, 17.928], [9.443, 4.83, 16.142], [0.557, 4.064, 18.69], [6.535, 0.931, 15.281], [1.323, 4.07, 14.817], [5.222, 5.206, 13.01]]}, "run_times": ["melt and quench of 2 cells with the learned potential PET-MAD, 64 runs (163 atoms): 3,228 to 6,364 s each on 4 vCPUs (AMD EPYC, Intel Xeon).", "r²SCAN relaxation, 128 runs (163 atoms): 107 to 753 s each on 16 vCPUs (AMD EPYC, Intel Xeon).", "HSE06 single point, 4 runs (163 atoms): 547 to 902 s each on 16 vCPUs (AMD EPYC, Intel Xeon)."]}